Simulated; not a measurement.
{"material": "P4₂/mnm IrO₂(100) on P6/mmm ThNi₂(10-11)", "family": "joints between two conductors", "design": {"substrate": "ThNi2", "film": "IrO2", "fit": 1}, "method": "One abrupt interface between two stoichiometric slabs in vacuum, at 0 K, with the film strained to the substrate. Indices are on the axes of each space group's standard setting. Each crystal was relaxed beforehand in r²SCAN+rVV10 in VASP. The learned potential PET-MAD ranked its faces and endings, and with D3 chose the arrangement, and but for magnetic metals and some other magnets set the film's thinning and inner displacements and each slab's far face, which DFT holds as they are. r²SCAN+rVV10 in our DFT code (PAW, 480 eV, dipole correction) relaxed up to 6 Å on each side of the interface, and the same atoms of each slab alone, for up to three pairs of endings. The values are those of the pair with the highest work of separation less the cost of its two cuts, which is the potential's less what the bare slabs gain in DFT.", "check_against_measurements": {"summary": "The works were compared with published values for 30 pairs. The 6 pairs of solid elements, whose values rest on estimated surface energies, were 0.27 J/m² off (root mean square), but the 24 of a metal on a carbide, nitride or boride, mostly measured as liquid drops and then raised by 28% (the median by which the solid metals' calculated surface energies exceed their liquids' measured surface tensions), were 1.3 J/m² too high on average, and their differences hardly beat predicting none (1.15 against 1.26 J/m²). The work functions of 41 faces, nearly all of elements, were 0.31 eV off, and 0.11 eV too low on average. Works between other compounds, and the distance, are unchecked. About a fifth of the library was added after this comparison: most of its magnets, ordered alloys and semimetals, every crystal of over 24 atoms, and those with Pr, Nd or a noble gas.", "properties": {"work of separation": {"bar": "missed, with an error in a change of 1.18 J/m², against a bar of 0.45 and 1.44 for predicting no change", "least_change_taken_as_resolved": "1.45 J/m²"}, "contact potential": {"bar": "missed, with an error in a change of 0.41 eV, against a bar of 0.30 and 0.82 for predicting no change", "least_change_taken_as_resolved": "0.45 eV"}}}, "warnings": ["Nothing tests how far the two crystals would react in time, or whether this interface could be grown. Other faces, endings or oxygen contents can give very different values."], "caution": "Some of these results are doubtful; see the notes after them.", "substrate": {"formula": "ThNi2", "space_group": "P6/mmm", "lattice_lengths_A": [4.066, 4.066, 3.759], "face": "(10-11)", "cells_in_the_ending": 1, "outer_planes_before_relaxing": "Ni, Th at 0.4 Å, Ni at 0.9 Å, Ni at 2.6 Å", "on_the_relaxed_bare_face": "each element's outermost atom lies at a depth of 0.0 Å for Ni and 0.0 Å for Th", "bare_work_function_eV": 3.35}, "film": {"formula": "IrO2", "space_group": "P4_2/mnm", "lattice_lengths_A": [4.47, 4.47, 3.159], "face": "(100)", "cells_in_the_ending": 1, "outer_planes_before_relaxing": "O, Ir at 0.9 Å, O at 1.7 Å, O at 2.2 Å", "on_the_relaxed_bare_face": "each element's outermost atom lies at a depth of 0.0 Å for O and 0.9 Å for Ir", "note": "The lattice lengths are the unstrained crystal's, and the bare levels the strained film's.", "bare_work_function_eV": 6.11}, "fit": "6 cells of IrO₂(100) on 4 of ThNi₂(10-11), with [011] along [11-2-3], in 83.8 Å² and 168 atoms; the film is strained by +1.7% and −2.7% in the plane and +0.4% along its normal", "values": {"work_of_separation_J_per_m2": 4.53, "shortest_distance_across_A": 1.88, "contact_potential_eV": 2.76}, "standard_errors": {}, "definitions": {"work_of_separation_J_per_m2": "The energy to part the interface into two relaxed slabs, with the film still strained.", "shortest_distance_across_A": "The shortest distance between an atom of the substrate and one of the film.", "contact_potential_eV": "The film's work function less the substrate's, on the bare faces that join."}, "search": ["the learned potential PET-MAD, with D3's dispersion, relaxed 32 placings, and has a work of separation of 4.39 J/m² for this one", "ThNi₂ ends, before relaxing and in one cell of its face, in Ni, Th at 0.4 Å, Ni at 0.9 Å, Ni at 2.6 Å", "IrO₂ ends, before relaxing and in one cell of its face, in O, Ir at 0.9 Å, O at 1.7 Å, O at 2.2 Å"], "other_endings": [], "bonding": "shortest distance across 1.88 Å (O–Ni, the film's atom first); contacts within 1.17 times their covalent radii and 0.7 Å of both atoms' shortest: O–Ni 8.4 per nm² at 1.88–2.11 Å, O–Th 15.5 per nm² at 2.24–2.74 Å, Ir–Ni 4.8 per nm² at 2.43–2.68 Å, Ir–Th 9.6 per nm² at 2.70–3.01 Å", "structure": {"cell_A": [[-2.033, 5.15, 0.0], [-14.23, -5.15, 0.0], [0.0, 0.0, 38.4]], "symbols": "Ni Th Ni Ni Th Ni Ni Th Ni Ni Th Ni Ni Th Ni Ni Th Ni Ni Th Ni Ni Th Ni Ni Th Ni Ni Th Ni Ni Th Ni Ni Th Ni Ni Th Ni Ni Th Ni Ni Th Ni Ni Th Ni Ni Th Ni Ni Th Ni Ni Th Ni Ni Th Ni O Ir O O Ir O O Ir O O Ir O O Ir O O Ir O O Ir O O Ir O O Ir O O Ir O O Ir O O Ir O O Ir O O Ir O O Ir O O Ir O O Ir O O Ir O O Ir O O Ir O O Ir O O Ir O O Ir O O Ir O O Ir O O Ir O O Ir O O Ir O O Ir O O Ir O O Ir O O Ir O O Ir O O Ir O O Ir O O Ir O", "substrate_atoms": 60, "positions_from_the_learned_potential_A": [[-8.11, -2.7, 6.75], [-8.11, 0.5, 6.78], [-6.08, -1.6, 7.17], [-10.13, 0.19, 8.72], [-8.12, -2.02, 9.38], [-8.1, 0.9, 9.72], [-8.13, 2.51, 11.42], [-10.16, 0.34, 11.85], [-8.13, -1.84, 12.28], [-8.22, -0.25, 14.08], [-8.02, 2.71, 14.37], [-10.07, 1.12, 14.86], [-8.63, -1.76, 16.06], [-11.73, 0.03, 16.68], [-6.52, -1.31, 16.9], [-6.08, 2.45, 6.75], [-4.04, 0.5, 6.78], [-4.05, 3.55, 7.17], [-6.07, 0.19, 8.72], [-6.08, 3.13, 9.38], [-4.04, 0.9, 9.72], [-4.07, 2.51, 11.42], [-6.1, 0.34, 11.85], [-6.1, 3.31, 12.28], [-4.08, -0.21, 14.02], [-4.1, 2.65, 14.41], [-6.16, 0.49, 14.98], [-6.25, 2.7, 16.33], [-8.63, 1.3, 18.37], [-3.84, 3.56, 17.18], [-2.02, 2.45, 6.75], [-14.21, -4.65, 6.78], [-14.22, -1.6, 7.17], [-2.0, 0.19, 8.72], [-2.02, 3.13, 9.38], [-14.2, -4.25, 9.72], [-14.23, -2.64, 11.42], [-2.03, 0.34, 11.85], [-2.03, 3.31, 12.28], [-2.18, 4.75, 14.15], [-14.34, -2.73, 14.31], [-2.1, 0.35, 15.18], [-1.87, 2.37, 16.62], [-4.26, 0.52, 17.34], [-13.6, -1.94, 16.77], [-12.18, -2.7, 6.75], [-12.17, 0.5, 6.78], [-10.15, -1.6, 7.17], [-14.2, 0.19, 8.72], [-12.18, -2.02, 9.38], [-12.17, 0.9, 9.72], [-10.16, -2.64, 11.42], [-14.23, 0.34, 11.85], [-12.2, -1.84, 12.28], [-11.99, -0.16, 13.92], [-10.17, -2.43, 14.14], [-14.2, -0.0, 14.72], [-11.87, -3.17, 15.85], [-13.6, -4.9, 17.41], [-11.62, -2.7, 18.13], [-12.35, -3.58, 31.65], [-11.08, -2.57, 30.6], [-13.19, 0.78, 29.73], [-12.17, -1.79, 29.22], [-13.76, -2.59, 28.34], [-9.92, -3.38, 27.46], [-12.62, -3.38, 26.96], [-11.05, -2.58, 26.08], [-13.19, 0.79, 25.22], [-12.17, -1.78, 24.7], [-13.76, -2.56, 23.82], [-9.94, -3.35, 22.97], [-12.65, -3.33, 22.39], [-11.03, -2.57, 21.53], [-13.16, 0.8, 20.75], [-12.04, -1.87, 19.94], [-13.79, -2.52, 19.19], [-9.87, -3.36, 18.28], [-10.65, -1.01, 31.65], [-9.39, 0.0, 30.6], [-9.46, -1.8, 29.73], [-10.48, 0.78, 29.22], [-12.06, -0.01, 28.34], [-8.22, -0.8, 27.46], [-10.93, -0.8, 26.96], [-9.35, -0.01, 26.08], [-9.46, -1.78, 25.22], [-10.48, 0.79, 24.7], [-12.07, 0.01, 23.82], [-8.23, -0.81, 22.98], [-10.96, -0.78, 22.4], [-9.33, -0.04, 21.57], [-9.4, -1.76, 20.62], [-10.24, 0.66, 19.99], [-11.96, 0.04, 19.34], [-9.58, -0.68, 17.33], [-8.96, 1.57, 31.65], [-7.69, 2.58, 30.6], [-7.77, 0.78, 29.73], [-6.75, -1.79, 29.22], [-8.33, -2.59, 28.34], [-6.53, 1.77, 27.46], [-9.24, 1.77, 26.96], [-7.66, 2.57, 26.08], [-7.77, 0.79, 25.22], [-6.75, -1.78, 24.7], [-8.34, -2.58, 23.83], [-6.56, 1.79, 23.0], [-9.27, 1.75, 22.45], [-7.68, 2.53, 21.6], [-7.73, 0.78, 20.63], [-6.72, -2.08, 19.95], [-8.49, -1.71, 18.74], [-6.3, 1.57, 18.11], [-5.23, -1.01, 31.65], [-3.97, 0.0, 30.6], [-6.07, 3.35, 29.73], [-5.06, 0.78, 29.22], [-6.64, -0.01, 28.34], [-2.8, -0.8, 27.46], [-5.51, -0.8, 26.96], [-3.93, -0.01, 26.08], [-6.08, 3.37, 25.22], [-5.06, 0.79, 24.7], [-6.64, -0.01, 23.83], [-2.84, -0.78, 23.02], [-5.55, -0.8, 22.41], [-3.91, -0.04, 21.58], [-6.08, 3.28, 20.78], [-4.79, 0.61, 19.93], [-6.41, -0.33, 19.09], [-2.95, -0.85, 18.47], [-3.54, 1.57, 31.65], [-2.27, 2.58, 30.6], [-2.35, 0.78, 29.73], [-3.36, 3.36, 29.22], [-4.95, 2.56, 28.34], [-1.11, 1.77, 27.46], [-3.81, 1.77, 26.96], [-2.24, 2.57, 26.08], [-2.35, 0.79, 25.22], [-3.36, 3.37, 24.7], [-4.96, 2.57, 23.84], [-1.13, 1.81, 22.99], [-3.86, 1.77, 22.43], [-2.25, 2.58, 21.6], [-2.28, 0.79, 20.83], [-3.37, 3.34, 20.19], [-4.87, 2.49, 19.27], [-1.13, 1.7, 18.22], [-1.84, 4.14, 31.65], [-14.81, 0.0, 30.6], [-14.88, -1.8, 29.73], [-13.87, -4.37, 29.22], [-1.22, -0.01, 28.34], [-13.65, -0.8, 27.46], [-2.12, 4.35, 26.96], [-14.77, -0.01, 26.08], [-14.89, -1.78, 25.22], [-13.87, -4.36, 24.7], [-1.23, 0.01, 23.84], [-13.68, -0.77, 22.97], [-2.16, 4.4, 22.41], [-14.79, 0.02, 21.54], [-14.91, -1.79, 20.71], [-13.78, -4.41, 19.92], [-1.29, -0.07, 19.27], [-13.71, -0.61, 18.34]], "relaxed_positions_A": [[-8.11, -2.7, 6.75], [-8.11, 0.5, 6.78], [-6.08, -1.6, 7.17], [-10.13, 0.19, 8.72], [-8.12, -2.02, 9.38], [-8.1, 0.9, 9.72], [-8.13, 2.51, 11.42], [-10.16, 0.34, 11.85], [-8.13, -1.84, 12.28], [-8.28, -0.17, 14.06], [-7.98, 2.79, 14.38], [-10.07, 1.24, 14.91], [-8.7, -1.61, 16.06], [-11.72, 0.12, 16.69], [-6.59, -1.44, 16.92], [-6.08, 2.45, 6.75], [-4.04, 0.5, 6.78], [-4.05, 3.55, 7.17], [-6.07, 0.19, 8.72], [-6.08, 3.13, 9.38], [-4.04, 0.9, 9.72], [-4.07, 2.51, 11.42], [-6.1, 0.34, 11.85], [-6.1, 3.31, 12.28], [-4.02, -0.24, 14.1], [-4.08, 2.69, 14.43], [-6.15, 0.57, 14.87], [-6.27, 2.65, 16.38], [-8.64, 1.27, 18.43], [-3.87, 3.56, 17.13], [-2.02, 2.45, 6.75], [-14.21, -4.65, 6.78], [-14.22, -1.6, 7.17], [-2.0, 0.19, 8.72], [-2.02, 3.13, 9.38], [-14.2, -4.25, 9.72], [-14.23, -2.64, 11.42], [-2.03, 0.34, 11.85], [-2.03, 3.31, 12.28], [-2.14, 4.78, 14.15], [-14.4, -2.7, 14.34], [-2.04, 0.43, 15.18], [-1.89, 2.39, 16.67], [-4.34, 0.41, 17.27], [-13.59, -1.87, 16.79], [-12.18, -2.7, 6.75], [-12.17, 0.5, 6.78], [-10.15, -1.6, 7.17], [-14.2, 0.19, 8.72], [-12.18, -2.02, 9.38], [-12.17, 0.9, 9.72], [-10.16, -2.64, 11.42], [-14.23, 0.34, 11.85], [-12.2, -1.84, 12.28], [-11.94, -0.06, 13.86], [-10.21, -2.36, 14.19], [-14.1, -0.09, 14.74], [-11.99, -3.21, 15.78], [-13.58, -4.9, 17.42], [-11.63, -2.71, 18.06], [-12.35, -3.6, 31.65], [-11.08, -2.59, 30.6], [-13.19, 0.76, 29.73], [-12.17, -1.81, 29.23], [-13.76, -2.61, 28.35], [-9.92, -3.4, 27.46], [-12.62, -3.4, 26.96], [-11.05, -2.6, 26.08], [-13.19, 0.77, 25.22], [-12.17, -1.8, 24.7], [-13.76, -2.59, 23.83], [-9.93, -3.38, 22.97], [-12.66, -3.36, 22.4], [-11.03, -2.59, 21.54], [-13.17, 0.77, 20.76], [-12.03, -1.9, 19.97], [-13.78, -2.56, 19.22], [-9.88, -3.36, 18.32], [-10.65, -1.03, 31.65], [-9.39, -0.02, 30.6], [-9.46, -1.82, 29.73], [-10.48, 0.76, 29.23], [-12.06, -0.03, 28.35], [-8.23, -0.82, 27.46], [-10.93, -0.82, 26.96], [-9.35, -0.03, 26.08], [-9.47, -1.8, 25.22], [-10.48, 0.77, 24.7], [-12.07, -0.02, 23.82], [-8.23, -0.83, 23.0], [-10.97, -0.81, 22.42], [-9.34, -0.06, 21.59], [-9.38, -1.8, 20.68], [-10.28, 0.65, 20.05], [-11.97, 0.0, 19.37], [-9.7, -0.76, 17.43], [-8.96, 1.55, 31.65], [-7.69, 2.56, 30.6], [-7.77, 0.76, 29.73], [-6.75, -1.81, 29.23], [-8.34, -2.61, 28.35], [-6.53, 1.75, 27.46], [-9.24, 1.75, 26.96], [-7.66, 2.55, 26.08], [-7.77, 0.77, 25.22], [-6.75, -1.8, 24.7], [-8.34, -2.6, 23.83], [-6.55, 1.76, 23.0], [-9.26, 1.74, 22.46], [-7.67, 2.51, 21.61], [-7.73, 0.74, 20.66], [-6.72, -2.1, 19.97], [-8.52, -1.73, 18.77], [-6.34, 1.55, 18.16], [-5.23, -1.03, 31.65], [-3.97, -0.02, 30.6], [-6.07, 3.33, 29.73], [-5.06, 0.76, 29.23], [-6.64, -0.03, 28.35], [-2.8, -0.82, 27.46], [-5.51, -0.82, 26.96], [-3.93, -0.03, 26.08], [-6.08, 3.35, 25.22], [-5.06, 0.77, 24.7], [-6.64, -0.03, 23.83], [-2.84, -0.81, 23.02], [-5.55, -0.82, 22.41], [-3.92, -0.06, 21.58], [-6.06, 3.25, 20.79], [-4.81, 0.6, 19.97], [-6.43, -0.37, 19.1], [-2.94, -0.87, 18.46], [-3.54, 1.55, 31.65], [-2.27, 2.56, 30.6], [-2.35, 0.76, 29.73], [-3.36, 3.34, 29.23], [-4.95, 2.54, 28.35], [-1.11, 1.75, 27.46], [-3.82, 1.75, 26.96], [-2.24, 2.55, 26.08], [-2.35, 0.77, 25.22], [-3.36, 3.35, 24.7], [-4.95, 2.55, 23.84], [-1.13, 1.78, 23.0], [-3.86, 1.75, 22.44], [-2.26, 2.56, 21.62], [-2.27, 0.76, 20.87], [-3.35, 3.3, 20.2], [-4.86, 2.46, 19.27], [-1.18, 1.69, 18.27], [-1.84, 4.12, 31.65], [-14.81, -0.02, 30.6], [-14.88, -1.82, 29.73], [-13.87, -4.39, 29.23], [-1.22, -0.03, 28.35], [-13.65, -0.82, 27.46], [-2.12, 4.33, 26.96], [-14.78, -0.03, 26.08], [-14.89, -1.8, 25.22], [-13.87, -4.38, 24.7], [-1.23, -0.01, 23.84], [-13.67, -0.8, 22.97], [-2.16, 4.37, 22.43], [-14.8, -0.01, 21.55], [-14.91, -1.83, 20.75], [-13.77, -4.46, 19.96], [-1.3, -0.1, 19.29], [-13.74, -0.65, 18.4]], "largest_force_eV_per_A": 0.058}, "notes_on_the_results": {"warnings": ["The joined cell has rearranged, moving an atom of Th in ThNi₂ by 2.0 Å and an atom of O in IrO₂ by 1.8 Å, and another search could end elsewhere.", "The crystals have begun to react or mix, and the values include that. These atoms have lost at least half of their shortest bonds to their own crystal, and are bonded to the other: 1 O of IrO₂ (from Ir to Ni).", "In the joined cell, through much of the slab of ThNi₂, some distances between neighbours have changed by about 0.6 Å beyond any strain, so it may no longer have the structure that is named."]}, "run_times": ["structure search with the learned potential PET-MAD and D3 (168 atoms): 552 s on 16 vCPUs (AMD EPYC).", "r²SCAN+rVV10 relaxation of a slab in our DFT code, 3 runs (60 to 168 atoms): 196 to 837 s each on 16 vCPUs (AMD EPYC).", "r²SCAN+rVV10 single point of a slab in our DFT code, 3 runs (60 to 168 atoms): 98 to 736 s each on 16 vCPUs (AMD EPYC, Intel Xeon)."]}